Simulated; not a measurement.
{"formula": "Si3N4", "space_group": "P31c", "property": "dielectric response", "method": {"name": "r²SCAN perturbation theory, at 0 K", "program": "dft", "known_error": "In our tests against measurements, in r²SCAN, electronic permittivities of main-group and closed-shell compounds were typically 4% too high (65 crystals), and static ones under 20 were 4% off (85, mostly measured at room temperature)."}, "notes": ["The indices and the reflectance, at normal incidence, hold well below the gap and above the vibrations, and the polarisability is by Clausius and Mossotti's relation. A single permittivity is a mean over directions, and the single index and the reflectance follow from the mean electronic permittivity. The principal indices are listed lowest first, and the birefringence is their spread.", "Tensors have x along a and y in the plane of a and b, and a Born tensor is that of the atom at its site's listed position, with a row for each direction of the field. An element's sites are numbered in the structure's order.", "The listed frequencies are harmonic, at Γ and transverse, with each degenerate set given once. Stability away from Γ wasn't calculated.", "The static permittivity is for a cell that keeps its shape, so it leaves out any part from a piezoelectric strain.", "The remaining notes are on the crystal's structure and ground state.", "The gap in r²SCAN is typically 20 to 30% too narrow, by our tests."], "values": {"static_permittivity": 7.7, "electronic_permittivity": 4.02, "ionic_permittivity": 3.68, "refractive_index": 2.0, "principal_refractive_indices": [1.995, 2.008, 2.008], "birefringence": 0.013, "reflectance_below_the_gap": 0.112, "electronic_polarisability_Å3_per_formula_unit": 8.75, "static_permittivity_tensor": [[7.77, 0, 0], [0, 7.77, 0], [0, 0, 7.55]], "electronic_permittivity_tensor": [[4.03, 0, 0], [0, 4.03, 0], [0, 0, 3.98]], "born_charges_e": [{"site": "Si1", "mean": 3.35, "tensor": [[3.17, -0.02, 0.11], [-0.16, 3.6, 0.05], [0.26, 0.14, 3.27]]}, {"site": "Si2", "mean": 3.36, "tensor": [[3.38, 0.05, -0.39], [0, 3.3, -0.22], [-0.12, -0.04, 3.39]]}, {"site": "N1", "mean": -2.51, "tensor": [[-2.9, -0.08, 0], [0.08, -2.9, 0], [0, 0, -1.73]]}, {"site": "N2", "mean": -2.47, "tensor": [[-2.93, -0.07, 0], [0.07, -2.93, 0], [0, 0, -1.54]]}, {"site": "N3", "mean": -2.53, "tensor": [[-2.4, 0.53, -0.37], [0.44, -2.36, -0.29], [-0.35, -0.26, -2.83]]}, {"site": "N4", "mean": -2.51, "tensor": [[-2.65, 0.55, 0.4], [0.59, -2.15, 0.4], [0.41, 0.31, -2.75]]}], "infrared_active_frequencies_cm-1": [203, 234, 235, 262, 284, 303, 308, 351, 358, 371, 375, 405, 410, 431, 463, 491, 509, 565, 571, 602, 671, 680, 688, 695, 848, 851, 865, 872, 887, 894, 906, 917, 923, 929, 945, 954, 979, 1024, 1031, 1037], "permittivity_that_each_adds": [0.0, 0.02, 0.0, 0.0, 0.03, 0.06, 0.04, 0.0, 0.07, 0.0, 0.18, 0.02, 0.2, 0.0, 0.11, 0.35, 0.09, 0.0, 0.0, 0.03, 0.0, 0.01, 0.03, 0.0, 0.79, 0.33, 0.28, 0.01, 0.19, 0.46, 0.06, 0.02, 0.06, 0.2, 0.01, 0.02, 0.0, 0.0, 0.0, 0.0], "other_optical_frequencies_cm-1": [272, 305, 379, 441, 456, 518, 543, 625, 701, 719, 896, 911, 989, 1026], "highest_polar_longitudinal_frequency_cm-1": 1126}, "measured": ["Measured on Si3N4 (phase not stated): electronic permittivity 4.", "Measured on Si3N4 (amorphous): electronic permittivity 3.8.", "Measured: highest zone-centre phonon 1034 cm⁻¹ (powder, Raman spectroscopy at room temperature).", "Measured: refractive index 2.1 (α, single crystal).", "Measured: static permittivity 7.68 (α, CVD, at 35 GHz, density 3.15 g/cm3)."], "structure": {"cell": {"a": 7.752, "c": 5.619}, "sites": [["Si", "6c", 0.082, 0.5125, 0], ["Si", "6c", 0.0863, 0.8328, 0.2922], ["N", "2a", 0, 0, 0.2928], ["N", "2b", "1/3", "2/3", 0.9445], ["N", "6c", 0.0034, 0.6852, 0.0386], ["N", "6c", 0.0455, 0.3902, 0.2727]], "relaxed_in": "r²SCAN", "starting_structure": "a calculated one from the Materials Project"}, "ground_state": {"method": "r²SCAN", "program": "dft", "energy_above_hull_meV_per_atom": 0, "magnetic_order": "none"}, "notes_on_the_results": {"notes": ["Of the 3.68 that the ions add to the mean permittivity, 0.79 comes from the vibration at 848 cm⁻¹ (kinetic energy 72% N and 28% Si), 0.46 from that at 894 cm⁻¹ (73% N and 27% Si) and 0.35 from that at 491 cm⁻¹ (55% N and 45% Si). The lowest vibration that adds 0.1 or more is at 375 cm⁻¹ (51% N and 49% Si), and adds 0.18. The polar vibrations' mean frequency, weighted by what each adds and taken over inverse squares, is 604 cm⁻¹. That leaves out those under 303 cm⁻¹, which together add only 0.05.", "The lowest optical vibration's kinetic energy is 55% Si and 45% N, and the highest one's 82% N and 18% Si."]}, "run_times": {"this_property": ["r²SCAN DFPT Γ-point phonons, permittivity and Born charges with their ground state (28 atoms, 36 k-points, 4×4×4 k-mesh for the field's response in a reduced basis): 9.2 min on 16 vCPUs (Intel Xeon)."]}}